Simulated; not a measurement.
{"formula": "Ag2TeSeS2", "space_group": "Cc", "property": "piezoelectric response", "method": {"name": "r²SCAN+rVV10, from the Berry phases and stresses of strained cells, the Born charges and the vibrations at Γ, at 0 K, with the response to a field in r²SCAN", "program": "dft", "known_error": "In our tests of r²SCAN on three crystals like wurtzite, d₃₃ was 2 to 20% from the measured one, and a soft crystal's coefficients, or those whose electrons' and atoms' parts largely cancel, can be much further off."}, "notes": ["The coefficients are the independent ones of one domain, in Voigt's notation, with x along a and y in the plane of a and b. e is for a held strain, and d for a free crystal. Both change sign in the inverted crystal.", "The values leave out spin–orbit coupling.", "The remaining notes are on the crystal's structure and ground state.", "r²SCAN+rVV10 puts Cu's and Ag's filled d levels too high, so such a compound's gap is typically 0.6 to 1.1 eV too narrow, and can close."], "caution": "Some of these results are doubtful; see the notes after them.", "structure": {"cell": {"a": 6.914, "b": 11.698, "c": 7.615, "beta": 113.77}, "sites": [["Ag", "4a", 0, 0.0663, 0], ["Ag", "4a", 0.0066, 0.2803, 0.4953], ["Te", "4a", 0.0223, 0.4003, 0.9991], ["Se", "4a", 0.2694, 0.116, 0.6681], ["S", "4a", 0.2272, 0.2358, 0.1386], ["S", "4a", 0.2601, 0.4576, 0.698]], "relaxed_in": "r²SCAN+rVV10", "starting_structure": "a calculated one from the Open Quantum Materials Database"}, "values": {"largest_longitudinal_e_C_per_m2": 1.09, "largest_longitudinal_d_pC_per_N": null, "largest_shear_d_pC_per_N": null, "size_of_hydrostatic_d_pC_per_N": 54.3, "largest_longitudinal_g_mV_m_per_N": 398, "largest_thickness_coupling_k2_percent": 32.4, "largest_shear_thickness_coupling_k2_percent": 22.3, "largest_clamped_film_e31f_C_per_m2": 0.73, "largest_harvesting_figure_GPa": null, "e_C_per_m2": {"e11": -0.28, "e12": 0.2, "e13": -0.19, "e15": 0.38, "e24": 0.44, "e26": 0.19, "e31": 0.56, "e32": 0.68, "e33": 0.91, "e35": -0.14}, "d_pC_per_N": null, "elastic_constants_GPa": {"C11": 51.5, "C12": 31.1, "C13": 14.9, "C22": 69.2, "C23": 22.7, "C33": 33.1, "C44": 10.9, "C55": 9.4, "C66": 15.0, "C15": 2.5, "C25": 9.3, "C35": 9.9, "C46": 4.8}}, "ground_state": {"method": "r²SCAN+rVV10", "program": "dft", "energy_above_hull_meV_per_atom": 4, "magnetic_order": "none"}, "notes_on_the_results": {"notes": ["The longitudinal e is largest in size along (x, y, z) = (−0.54, 0.00, 0.84), at +1.09 C/m². Of that, −0.13 comes from the electrons with the atoms held, and +1.22 from the atoms' shifts.", "A plate's most nearly longitudinal thickness vibration has a coupling k² of up to 32.4%, with the plate's normal along (x, y, z) = (−0.47, 0.00, 0.88). Along it, the static permittivity with the cell held is 13.6, and the stiffness against stretching is 21 GPa. A shear thickness vibration's k² is up to 22.3%, with the normal along (x, y, z) = (−0.90, 0.00, 0.43). Its motion is along (x, y, z) = (0.22, 0.00, 0.98), with an e of 0.46 C/m² in size and a stiffness at zero field of 5.4 GPa. The static permittivity along that normal is 15.4.", "In a film that its substrate holds in the plane, the transverse coefficient e₃₁,f, which is the charge on its faces for a stretch in the plane, is up to 0.73 C/m² in size, with the film's normal along (x, y, z) = (−0.59, 0.00, 0.81). With that normal, e₃₁,f is −0.73 C/m² for a stretch along (x, y, z) = (0.81, 0.00, 0.59), against −0.45 for one across that. Of the −0.73, +0.12 comes from the electrons with the atoms held, and −0.85 from the atoms' shifts. Its square over the permittivity is too unsure to count as a result, since a small error in the forces would change that by more than a quarter.", "The strain coefficients d are too unsure to count one by one, since together they would change by more than a quarter with C₁₁, C₂₂, … C₆₆ each 1 GPa stiffer and the vibrations stiffer by their likely error. Most of that change comes from the elastic constants. So stiffened, the largest longitudinal d would be 58.2 pC/N and the largest shear coefficient would be 65.0 pC/N. A plate's largest voltage coefficient g is less sensitive, and is 398 mV m/N in size, with the field along (x, y, z) = (−0.48, 0.00, 0.88). The hydrostatic coefficient, which is the polarisation that an equal pressure on all sides gives, is less sensitive, and is 54.3 pC/N in size.", "Those oversensitive figures came out as follows: e₃₁,f²/ε 2.9 GPa, the largest longitudinal d 78.4 pC/N and the largest shear coefficient 88.5 pC/N."]}, "run_times": {"this_property": ["r²SCAN+rVV10 finite-difference Γ-point phonons with their ground state (12 atoms, 100 k-points): 6.9 min on 16 vCPUs (Intel Xeon).", "r²SCAN DFPT permittivity and Born charges with their ground state (12 atoms, 100 k-points, further k-points of its own for the field's response): 94 s on 16 vCPUs (AMD EPYC).", "r²SCAN+rVV10 single point with Berry-phase polarisation, 9 runs (12 atoms, 5×5×5 k-mesh): 17 to 36 s each on 16 vCPUs (Intel Xeon), summing to 3.8 min.", "Together these used 3.3 vCPU-hours."]}}